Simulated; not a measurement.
{"formula": "Li3Eu2NbN4", "space_group": "C2/c", "property": "orbital make-up of the electronic states", "method": {"name": "r²SCAN, with Löwdin's projections of the states", "program": "our DFT code", "known_error": "In our tests on 61 crystals, our DFT code and VASP agreed within 0.05 eV on a centre and 1 point on a share nine times in ten, but another choice of orbitals often changes a share by 10 to 60% of itself, and typically moves a centre by 0.1 eV, or by 0.3 for an early metal's d and 0.7 for a metal's p."}, "notes": ["Our DFT code projects the states on free atoms' orbitals, made orthogonal by Löwdin's method, and our own script averages over energy, so counts and shares are approximate.", "A shell's centre is the mean energy of the middle 80% of its filled states, over all its element's atoms, and its marks are the means around their 10% and 90% points. Its count includes its share of the bonds, so a formally empty shell has one too.", "What a shell has below the lowest energy that is counted, as in the 2s bands of N, O and F, is left out, so its count can be short.", "Energies are from the valence-band top, and states are counted down to −12 eV. A shell may have gaps between its marks, so its centre is a mean and needn't be a level. Weight in a distant band can pull a mark far out, and the centre too.", "The shares of the highest filled and the lowest empty state are means over any states that are degenerate with them. Those within 0.3 eV can differ, since a flatter band nearby can outweigh that state.", "The rest of the states lies in shells that aren't named, such as most elements' outer s, or in no orbital, as between the atoms. Most metals' empty p shells aren't projected on, so their neighbours' counts and shares take in part of that weight.", "The d shell of Eu is wide enough to take in part of the neighbours' states, so its weight in the filled states can be too high.", "These states are calculated without spin–orbit coupling, which would split Eu 4f.", "The remaining notes are on the crystal's structure and ground state.", "r²SCAN can make the volume of a compound of divalent Eu 5% too small.", "r²SCAN puts europium's filled 4f states too high, so the real gap may be much wider than r²SCAN's.", "r²SCAN can choose the wrong magnetic order, or give one to a crystal that really has none."], "caution": "The crystal's structure or ground state is in some doubt; see the notes after the results.", "values": {"filled_shells": {"Eu 5d": {"electrons_per_atom": 1.1, "centre_eV": -3.79, "lower_mark_eV": -5.2, "upper_mark_eV": -2.0}, "Eu 4f": {"electrons_per_atom": 6.9, "centre_eV": -0.25, "lower_mark_eV": -0.3, "upper_mark_eV": -0.1}, "Nb 4d": {"electrons_per_atom": 3.1, "centre_eV": -4.76, "lower_mark_eV": -5.4, "upper_mark_eV": -3.6}, "N 2p": {"electrons_per_atom": 4.2, "centre_eV": -3.82, "lower_mark_eV": -5.1, "upper_mark_eV": -2.8}}, "shares_within_0.3_eV_of_the_valence_band_top_percent": {"Eu 4f": 97, "N 2p": 1, "Eu 5d": 1, "Nb 4d": 1}, "shares_within_0.3_eV_of_the_conduction_band_bottom_percent": {"Eu 5d": 48, "Nb 4d": 16, "Eu 4f": 12, "N 2p": 11, "the rest": 13}, "shares_of_the_highest_filled_state_percent": {"Eu 4f": 91, "N 2p": 7, "Eu 5d": 1, "the rest": 1}, "shares_of_the_lowest_empty_state_percent": {"Eu 5d": 46, "Nb 4d": 18, "Eu 4f": 15, "N 2p": 11, "the rest": 9}, "other_spins_edge_below_the_valence_band_top_eV": 2.38, "other_spins_edge_above_the_conduction_band_bottom_eV": 0.32, "top_and_bottom_have_opposite_spins": false}, "structure": {"cell": {"a": 10.573, "b": 5.542, "c": 10.929, "beta": 120.7}, "sites": [["Li", "4e", 0, 0.1417, 0.25], ["Li", "8f", 0.2019, 0.22, 0.5712], ["Eu", "8f", 0.1387, 0.2753, 0.099], ["Nb", "4e", 0, 0.6599, 0.25], ["N", "8f", 0.1049, 0.1293, 0.6859], ["N", "8f", 0.1244, 0.4457, 0.4071]], "relaxed_in": "r²SCAN", "starting_structure": "a calculated one from the Open Quantum Materials Database"}, "ground_state": {"method": "r²SCAN", "program": "our DFT code", "energy_above_hull_meV_per_atom": 55, "magnetic_order": "ferromagnetic"}, "notes_on_the_results": {"notes": ["The remaining notes are on the crystal's structure and ground state.", "The crystal's relaxation moved far from the starting structure."]}, "run_times": {"this_property": ["Our DFT code, r²SCAN single point with density of states (20 atoms, 6×6×6 k-mesh, 12×12×12 k-mesh for the density of states, spin-polarised): 5.0 min on 16 vCPUs (Intel Xeon)."]}}